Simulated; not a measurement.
{"formula": "CsScP2S7", "space_group": "C2", "property": "electric field gradients and quadrupole couplings", "method": {"name": "r²SCAN+rVV10", "program": "dft", "known_error": "In our tests on 74 crystals, 83 quadrupole couplings of various elements lay typically 10% from the measured ones, and within 25% four times in five, though small ones can be far off."}, "notes": ["The gradients are for atoms at rest. Vzz is the tensor's principal value of largest size. A coupling is the size of eQVzz/h, for the isotope's tabulated quadrupole moment Q (Stone, IAEA, INDC(NDS)-0833, 2021). A site's number counts its element's sites in the structure's order.", "The remaining notes are on the crystal's structure and ground state.", "The gap in r²SCAN+rVV10 is typically 20 to 30% too narrow, by our tests."], "values": {"sites": {"Cs": {"Vzz_1e21_V_per_m2": 5.89, "asymmetry": 0.55, "isotope": "133Cs", "quadrupole_coupling_size_MHz": 0.488, "highest_NQR_line_MHz": 0.101}, "Sc": {"Vzz_1e21_V_per_m2": -0.95, "asymmetry": 0.66, "Vzz_axis": "at 24° to its shortest bond (to S)", "isotope": "45Sc", "quadrupole_coupling_size_MHz": 5.04, "highest_NQR_line_MHz": 1.03}, "P": {"Vzz_1e21_V_per_m2": 3.34, "asymmetry": 0.17}, "S1": {"Vzz_1e21_V_per_m2": -20.7, "asymmetry": 0.57, "isotope": "33S", "quadrupole_coupling_size_MHz": 34.7, "highest_NQR_line_MHz": 18.3}, "S2": {"Vzz_1e21_V_per_m2": 18.9, "asymmetry": 0.12, "isotope": "33S", "quadrupole_coupling_size_MHz": 31.7, "highest_NQR_line_MHz": 15.9}, "S3": {"Vzz_1e21_V_per_m2": 17.6, "asymmetry": 0.05, "isotope": "33S", "quadrupole_coupling_size_MHz": 29.5, "highest_NQR_line_MHz": 14.7}, "S4": {"Vzz_1e21_V_per_m2": 18.1, "asymmetry": 0.19, "isotope": "33S", "quadrupole_coupling_size_MHz": 30.3, "highest_NQR_line_MHz": 15.3}}}, "structure": {"cell": {"a": 8.748, "b": 9.803, "c": 6.643, "beta": 98.45}, "sites": [["Cs", "2a", 0, 0, 0], ["Sc", "2b", 0, 0.6077, 0.5], ["P", "4c", 0.1946, 0.2539, 0.5877], ["S", "2b", 0, 0.1216, 0.5], ["S", "4c", 0.1277, 0.4166, 0.7385], ["S", "4c", 0.1651, 0.6362, 0.2134], ["S", "4c", 0.2037, 0.7831, 0.6622]], "relaxed_in": "r²SCAN+rVV10", "starting_structure": "a calculated one from the Open Quantum Materials Database"}, "ground_state": {"method": "r²SCAN+rVV10", "program": "dft", "energy_above_hull_meV_per_atom": 0, "magnetic_order": "none"}, "run_times": {"this_property": ["r²SCAN+rVV10 single point with electric field gradients (11 atoms, 150 k-points): 11 s on 16 vCPUs (Intel Xeon)."]}}